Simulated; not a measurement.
{"formula": "MnSc3S6", "space_group": "R3", "property": "barrier to an atom's migration", "of": {"atom": "S", "mechanism": "vacancy", "path": "the easiest that leads in all three directions"}, "method": {"name": "r²SCAN in a supercell, on paths from nudged elastic bands in the learned potential PET-OMat", "program": "The DFT code, with UPET 0.3.1 and ASE 3.30 for the paths", "known_error": ""}, "notes": ["The barrier is the least energy, above the lowest form of one isolated vacancy, at which the hops that were found join into one network in three directions. The energy to make the vacancy, its binding to other defects, and zero-point motion are left out.", "The supercell has 80 atoms and repeats every 12.7 Å, with the crystal's lattice held. The vacancy is neutral, since the crystal comes out as a metal. If the real one has a gap, its vacancy may be charged, and have another barrier.", "The potential's own figures and the size corrections come from structures that the learned potential PET-OMat relaxed and DFT didn't. The potential was trained on PBE.", "Each energy has its own size correction, for the strain between the defect and its periodic copies, which the potential finds in a cell of 320 atoms.", "PET-OMat takes no spins as input, and learned mostly from parallel ones.", "An element's sites are numbered in the order in which the structure lists them.", "The search follows a limited number of forms and hops, and can miss a lower path.", "Fixed settings of the search for hops, unless a run says otherwise: BFGS relaxes the defect's forms to 0.015 eV/Å or for 150 steps, whichever comes first. Each hop is first relaxed halfway along, in up to 5 of the roomiest ways past the atoms in between. Only hops that may bear on a barrier, and a few more, get a band, by one of those ways. Another way gets one only if its middle lies below that band's top, so a lower way can be missed. A band starts with 5 to 9 images between its ends, and has springs of 1 eV/Å² and the improved tangent. FIRE moves it to 0.3 eV/Å or for 25 steps, and then, with its top image climbing and looser limits for the others, to 0.04 eV/Å or for 80 steps. A band that passes a resting place is split there. A top image that hasn't settled is then moved on its own, by BFGS. A hop is given up if its ends relax to other places, if over 0.12 eV/Å is left on its top image, or if an atom jumps over 2.2 Å between images. In a larger cell BFGS relaxes each form and saddle to 0.01 eV/Å or for 110 steps, with a saddle kept from moving along its unstable mode, or along its band if none is found. It counts as lost there if its fastest atom's distance to one of its 4 nearest neighbours changes by over 0.3 Å. Any band still running 120 minutes into the search is stopped, and so is any relaxation at 180 minutes.", "Fixed settings of the denser bands in PET-OMat: up to 12 hops that still have no saddle, and may decide the easiest path or the barrier that was asked for, get such bands from two starts, and keep the lower. Those have 7 to 35 images between their ends, whatever number the run has set, and springs of 5 eV/Å². FIRE moves them whole for up to 250 steps, and only then do their top images climb, by BFGS. They are given up 220 minutes into the search, and in this potential the search's other two limits on time are 180 minutes longer than usual.", "Fixed settings of DFT's correction of a hop: it takes up to 10 quasi-Newton steps, which start from the potential's force constants and move no atom over 0.2 Å. They end once the next is predicted to change the energy by under 0.02 eV, or 0.06 after the last that is allowed, and that change is added. A saddle whose first forces reach 0.15 eV/Å (rms) is also tested by a step off it, if any step is left.", "The remaining notes are on the crystal's structure and ground state.", "Without a U, r²SCAN can turn an insulating sulfide or selenide with moments into a metal, as r²SCAN did GaV₄S₈ in our tests, though most such metals had no gap in HSE06 either.", "r²SCAN can give a metal moments that are too large, or that the real one lacks, and can choose the wrong order."], "caution": "The crystal's structure or ground state is in some doubt; see the notes after the results.", "structure": {"cell": {"a": 6.367, "c": 17.399}, "sites": [["Mn", "3a", 0, 0, 0], ["Sc", "3a", 0, 0, 0.191], ["Sc", "3a", 0, 0, 0.4985], ["Sc", "3a", 0, 0, 0.6898], ["S", "9b", 0.0048, 0.6983, 0.0917], ["S", "9b", 0.0114, 0.3587, 0.2613]], "relaxed_in": "r²SCAN", "starting_structure": "a calculated one from the Alexandria database"}, "values": {"barrier_in_all_three_directions_eV": 0.98, "hops_calculated_in_DFT": [{"between": "S2 and S1", "length_Å": 3.67, "saddle_above_the_lowest_form_eV": 0.8}, {"between": "S2 and S1", "length_Å": 3.67, "direction": "along ⟨2 0 −1⟩", "saddle_above_the_lowest_form_eV": 0.92}, {"between": "S2 and S1", "length_Å": 3.68, "saddle_above_the_lowest_form_eV": 0.98}, {"between": "S2 and S1", "length_Å": 3.55, "direction": "along ⟨201⟩", "saddle_above_the_lowest_form_eV": 1.07}], "energy_above_the_lowest_form_eV": {"S2": 0.0, "S1": 0.1}, "neighbours_of_the_moving_atom": {"at_the_limiting_saddle": "2 Sc at 2.48 to 2.63 Å, 1 more Sc at 2.95 Å and 1 Mn at 3.05 Å", "nearest_other_atom_there": "S at 3.15 Å", "nearest_Sc_there_had_they_not_moved": "2.40 to 2.81 Å", "nearest_Sc_when_it_is_on_its_lattice_site": "3 at 2.54 to 2.59 Å"}, "size_correction_in_the_barrier_eV": -0.03, "by_the_learned_potential_alone": {"barrier_in_all_three_directions_eV": 0.94, "energies_along_the_limiting_hop_without_size_correction_eV": [0.0, 0.21, 0.49, 0.73, 0.88, 0.97, 0.75, 0.28, 0.03], "limiting_hop_bows_by_Å": 0.6}}, "ground_state": {"method": "r²SCAN", "program": "dft", "energy_above_hull_meV_per_atom": 94, "magnetic_order": "ferromagnetic"}, "notes_on_the_results": {"notes": ["As the potential relaxes it, without DFT, the vacancy is lowest at S2. It is 0.04 eV higher at S1.", "The supercell's net moment is 34.0 μB with the vacancy at rest, and 34.0 at the saddle. Each was started from one pattern of spins, and other states of the spins or orbitals, which weren't searched, could shift the barrier.", "On the potential's vacancy and saddle, r²SCAN found forces of 0.07 eV/Å (rms). Relaxing them in r²SCAN moved atoms by up to 0.08 Å. That took 2 steps for the vacancy and 2 steps for the saddle.", "Of 16 candidate hops, the potential has a finished band for 9. With no correction for the cell's size, it has the limiting hop's top at 0.97 eV. The lowest hops that this calculation left to the potential are one from S1 to S1, of 3.35 Å along ⟨1 −1 0⟩, with its top at 0.46 eV; one from S2 to S2, of 3.48 Å along ⟨1 −1 0⟩, at 0.56 eV; one from S2 to S2, of 3.67 Å in the ab plane, at 1.12 eV. Those with no finished band include one from S1 to S1, of 3.89 Å in the ab plane, whose roughly relaxed middle lies at 1.41 eV.", "The easiest path, which crosses the crystal in the ab plane, takes 0.80 eV, by a calculation that rests partly on structures which only the potential relaxed.", "In the supercell the potential has 0.74 eV for the saddle that limits its own easiest path, and on the same structures, with no atom moved, a second potential, MACE-MPA-0, has 0.70 eV.", "The remaining notes are on the crystal's structure and ground state.", "The Mn ions lie on a symmetry axis and, by a rough count from the net moment, may have their d level partly filled. Uniform strains that split it led to no clearly lower state, but no run started from a Jahn–Teller distortion that alternates from ion to ion. So r²SCAN could have missed a gap that needs such a distortion, or an order of the orbitals or charges."]}, "run_times": {"this_property": ["The learned potential PET-OMat, relaxations and nudged elastic bands for a vacancy's hops, then single points of the smaller cell in MACE-MPA-0 (79 atoms, at least 9 paths, minima and saddles relaxed again with 319 atoms): 5.3 min on 16 vCPUs (Intel Xeon).", "The learned potential PET-OMat, finite-difference Hessian to precondition DFT's steps, 6 runs (79 atoms): 35 to 61 s each on 4 vCPUs (AMD EPYC), summing to 4.6 min.", "r²SCAN single point, 21 runs (79 atoms, 50 k-points, spin-polarised): 3.5 to 16 min each on 16 vCPUs, summing to 2.6 h.", "Together these used 44 vCPU-hours."]}}